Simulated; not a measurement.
{"formula": "YScGe2O7", "space_group": "C2", "property": "effective masses", "method": {"name": "r²SCAN without spin–orbit coupling or phonons, as the bare bands' conductivity masses, averaged over each edge's carriers at 300 K", "program": "The DFT code and BoltzTraP2 26.3.1", "known_error": "In our tests against HSE06 with spin–orbit coupling, r²SCAN's mean masses were 8% off for the electrons of 12 semiconductors and 13% off for the holes of nine, which were mostly too light."}, "notes": ["A carrier's mass is the harmonic mean over directions.", "The distance to the next band is the least at one k-point, among the states within 0.1 eV of the edge.", "The remaining notes are on the crystal's structure and ground state.", "The gap in r²SCAN is typically 20 to 30% too narrow, by our tests."], "structure": {"cell": {"a": 6.824, "b": 8.824, "c": 4.885, "beta": 101.49}, "sites": [["Y", "2a", 0, 0, 0], ["Sc", "2a", 0, 0.6088, 0], ["Ge", "4c", 0.2279, 0.292, 0.4137], ["O", "2b", 0, 0.2335, 0.5], ["O", "4c", 0.1023, 0.7995, 0.2692], ["O", "4c", 0.214, 0.4584, 0.2174], ["O", "4c", 0.2384, 0.6359, 0.7938]], "relaxed_in": "r²SCAN", "starting_structure": "a calculated one from the Alexandria database"}, "values": {"electron_mass_mₑ": 0.5, "electron_masses_by_direction_mₑ": {"at 20° from c": 0.43, "at 20° from the normal to the bc plane": 0.54, "along b": 0.55}, "electron_density_of_states_mass_mₑ": 0.49, "effective_density_of_conduction_states_at_300_K_per_cm3": 8.7e+18, "conduction_bottom_at": "Γ", "distance_to_the_next_conduction_band_eV": 0.81, "hole_mass_mₑ": 2.6, "hole_masses_by_direction_mₑ": {"at 8° from [10−1]": 1.2, "at 11° from [101]": 5.6, "along b": 6.9}, "hole_density_of_states_mass_mₑ": 4.1, "effective_density_of_valence_states_at_300_K_per_cm3": 2.1e+20, "valence_top_at": "Γ", "distance_to_the_next_valence_band_eV": 0.1}, "ground_state": {"method": "r²SCAN", "program": "dft", "energy_above_hull_meV_per_atom": 7, "magnetic_order": "none"}, "run_times": {"this_property": ["r²SCAN single point with band energies (11 atoms, 75 k-points, bands at 113 k-points): 15 s on 4 vCPUs (AMD EPYC).", "r²SCAN single point with band energies, 4 runs (11 atoms, 75 k-points): from 7 s (bands at 159 k-points) to 15 s (bands at 286 k-points) on 16 vCPUs (AMD EPYC), summing to 40 s.", "BoltzTraP2, band interpolation and Boltzmann transport (11 atoms, 4 bands, 534 irreducible k-points): 9 s on 4 vCPUs (AMD EPYC).", "Together these used 12 vCPU-minutes."]}}